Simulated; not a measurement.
{"formula": "SrNiHf2N4", "space_group": "Cmcm", "property": "plasma frequency and Fermi velocity", "method": {"name": "r²SCAN", "program": "The DFT code and BoltzTraP2 26.3.1", "known_error": "In our tests on 28 metals, its plasma frequencies missed the measured ones by 13% in the median and were mostly too high, most of all in the magnets Fe and FeSn, at 1.7 and 2.6 times the measured."}, "notes": ["BoltzTraP2 interpolated the bands from 513 irreducible k-points. The sums over the Fermi surface are at 300 K, without spin–orbit coupling. The plasma frequency is Drude's, unscreened. All electrons are taken to have one mean free path λ, which isn't calculated. Correlations that make electrons heavier are left out.", "These are the figures of the magnetic order that is given, and can change much with that order.", "The remaining notes are on the crystal's structure and ground state.", "r²SCAN can give a metal moments that are too large, or that the real one lacks, and can choose the wrong order."], "caution": "The crystal's structure or ground state is in some doubt; see the notes after the results.", "values": {"plasma_frequency_eV": 1.84, "rms_fermi_velocity_1e5_m_per_s": 3.66, "resistivity_times_mean_free_path_1e-16_ohm_m2": 53.8, "lowest_plasma_frequency_eV": 0.65, "highest_plasma_frequency_eV": 2.89, "resistivity_times_mean_free_path_along_best_axis_1e-16_ohm_m2": 22.0, "resistivity_times_mean_free_path_along_worst_axis_1e-16_ohm_m2": 412}, "structure": {"cell": {"a": 3.284, "b": 11.01, "c": 11.249}, "sites": [["Sr", "4c", 0, 0.1008, 0.25], ["Ni", "4c", 0, 0.8316, 0.25], ["Hf", "8f", 0, 0.3655, 0.0525], ["N", "4a", 0, 0, 0], ["N", "4c", 0, 0.4213, 0.25], ["N", "8f", 0, 0.2587, 0.6043]], "relaxed_in": "r²SCAN", "starting_structure": "a calculated one from the Alexandria database"}, "ground_state": {"method": "r²SCAN", "program": "dft", "energy_above_hull_meV_per_atom": 31, "magnetic_order": "antiferromagnetic"}, "notes_on_the_results": {"notes": ["The plasma frequency is 2.89 eV along a, 1.16 along c and 0.65 along b, with a root mean square of 1.84. On their own k-mesh, these sums have 0.12 states per eV and atom at the Fermi level.", "The resistivity times λ is 22.0 × 10⁻¹⁶ Ω m² along a, 127 along c and 412 along b, with a harmonic mean of 53.8.", "The remaining notes are on the crystal's structure and ground state.", "Without a U, r²SCAN may turn an insulating nitride with moments into a metal: in our tests HSE06 opened a gap of over 0.3 eV in 12 of 40 such metals."]}, "run_times": {"this_property": ["r²SCAN single point with band energies, 5 runs (16 atoms, 576 k-points, spin-polarised): from 49 s (bands at 96 k-points) to 2.9 min (bands at 513 k-points) on 16 vCPUs, summing to 9.0 min.", "BoltzTraP2, band interpolation and Boltzmann transport, 3 runs (16 atoms, 8 bands): from 3 s (96 irreducible k-points) to 4 s (513 irreducible k-points) on 4 vCPUs (Intel Xeon), summing to 10 s.", "Together these used 2.4 vCPU-hours."]}}